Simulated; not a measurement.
{"formula": "Bi2O2(SO3)", "space_group": "P1", "property": "lattice thermal conductivity", "of": {"temperature_K": 300}, "method": {"name": "harmonic phonons by finite displacements in r²SCAN", "program": "Our DFT code for the forces and phonopy 4.13 for the interpolation, with our own scripts for the force constants and sums", "known_error": "In our tests of r²SCAN, 11 of 136 crystals with a measured structure had an imaginary mode, and in 7 crystals whose lowest mode was at 20i to 73i cm⁻¹, VASP's lay within 9 cm⁻¹ of it."}, "notes": ["Wavevectors q are in the reciprocal axes of the conventional cell.", "The vibrations are calculated without spin–orbit coupling, which can shift them with such heavy atoms.", "The remaining notes are on the crystal's structure and ground state.", "With spin–orbit coupling a gap in r²SCAN is usually too narrow, so it needn't be nearer the real one than the gap without."], "values": {"conductivity_W_per_m_K": null}, "structure": {"cell": {"a": 4.154, "b": 4.244, "c": 6.966, "alpha": 105.49, "beta": 99.94, "gamma": 91.96}, "sites": [["Bi", "1a", 0, 0, 0], ["Bi", "1a", 0.4468, 0.3031, 0.6461], ["S", "1a", 0.7728, 0.5713, 0.3531], ["O", "1a", 0.1379, 0.5208, 0.3791], ["O", "1a", 0.5254, 0.8237, 0.8094], ["O", "1a", 0.644, 0.3762, 0.128], ["O", "1a", 0.7464, 0.9236, 0.355], ["O", "1a", 1.0029, 0.3303, 0.8113]], "relaxed_in": "r²SCAN", "starting_structure": "a calculated one from the Alexandria database"}, "ground_state": {"method": "r²SCAN", "program": "our DFT code", "energy_above_hull_meV_per_atom": 102, "magnetic_order": "none"}, "notes_on_the_results": {"notes": ["No conductivity was calculated, since the Boltzmann equation needs every phonon to be real.", "There are imaginary modes at 4 of the 8 wavevectors that were calculated. The lowest calculated mode is 52i cm⁻¹ at q = (1/2, 1/2, 1/2). It has 82% of its kinetic energy on O and 16% on Bi. O moves furthest. So the crystal would distort at 0 K, unless zero-point motion prevents it. Heat can make such a structure stable, which harmonic phonons can't show.", "The remaining notes are on the crystal's structure and ground state.", "Without spin–orbit coupling, a wide gap in r²SCAN of an oxide of Bi is typically within about 10% of the measured edge of absorption."]}, "run_times": {"this_property": ["Our DFT code, r²SCAN single point, 51 runs (8 atoms, 192 k-points): 16 to 23 s each on 4 vCPUs (AMD EPYC), summing to 16 min.", "Our DFT code, r²SCAN single point, 175 runs (16 atoms, 96 k-points): 9 to 24 s each on 16 vCPUs (AMD EPYC), summing to 35 min.", "Our DFT code, r²SCAN DFPT permittivity and Born charges with their ground state (8 atoms, 90 k-points, further k-points of its own for the field's response): 14 s on 16 vCPUs (AMD EPYC).", "phonopy, phonon spectrum and thermal properties from given force constants (8 atoms): 3 s on 4 vCPUs (Intel Xeon).", "phonopy, phonon density of states from given force constants (8 atoms): 2 s on 4 vCPUs (Intel Xeon).", "Together these used 11 vCPU-hours."]}}